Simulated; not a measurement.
{"formula": "LaCuMgSe3", "space_group": "P2_1/m", "property": "surface energy and band edges", "of": {"face": "(1 0 1)", "termination": "Se, with Mg at 0.79 Å beneath it as cut"}, "method": {"name": "r²SCAN on a slab, with HSE06 for the band edges that are marked so", "program": "dft", "known_error": "In our tests on ten faces, ionisation energies were on average 0.4 eV off in HSE06 and 0.8 in r²SCAN, and up to 1.1 and 1.7 too low (MgO), and seven faces' affinities 0.3 and 0.4 eV off on average, and up to 0.9 and 1.2; the surface energy is untested."}, "notes": ["The band edges are the crystal's own, and leave out the face's states in the gap.", "The cut breaks 11.3 Mg–Se (2.77 to 2.80 Å) and 3.8 La–Se (3.24 Å) bonds per nm², for the two new faces together.", "The slab is bare and stoichiometric. A learned potential (PET-OMat) chose its cut and starting positions, from which r²SCAN relaxed it, with its middle held. A reconstruction may have been missed.", "The remaining notes are on the crystal's structure and ground state.", "r²SCAN puts Cu's and Ag's filled d levels too high, so such a compound's gap is typically 0.6 to 1.1 eV too narrow, and can close."], "values": {"surface_energy_J_per_m2": 0.71, "ionisation_energy_eV": 5.14, "electron_affinity_eV": 4.14, "ionisation_energy_hse06_eV": 5.63, "electron_affinity_hse06_eV": 4.1, "gap_at_face_eV": 0.67, "filled_surface_states_above_valence_top_eV": 0.33, "tensile_surface_stress_averaged_over_directions_N_per_m": -0.7, "outer_atoms_move_out_from_slab_middle_A": {"Se": -0.05}}, "structure": {"cell": {"a": 8.068, "b": 4.011, "c": 8.76, "beta": 103.18}, "sites": [["La", "2e", 0.1872, 0.25, 0.2431], ["Cu", "2e", 0.0754, 0.25, 0.577], ["Mg", "2e", 0.6607, 0.25, 0.1537], ["Se", "2e", 0.1022, 0.25, 0.8629], ["Se", "2e", 0.5688, 0.25, 0.8414], ["Se", "2e", 0.7611, 0.25, 0.478]], "relaxed_in": "r²SCAN", "starting_structure": "a calculated one from the Alexandria database", "slab": {"atoms": 36, "thickness_A": 15.6, "surface_cell": {"a": 4.01, "b": 13.19, "gamma": 90.0}}}, "ground_state": {"method": "r²SCAN", "program": "dft", "energy_above_hull_meV_per_atom": 12, "magnetic_order": "none"}, "run_times": {"this_property": ["The learned potential PET-OMat, first guess at the structure, which DFT may not use (12 atoms): 8 s on 4 vCPUs (Intel Xeon).", "The learned potential PET-OMat, screening and relaxations of candidate slabs, 3 runs (at most 128 atoms): from 28 s (1 face) to 2.5 min (13 faces) on 16 vCPUs (Intel Xeon), summing to 3.7 min.", "r²SCAN relaxation in a fixed cell, 6 runs (8 k-points, cell with vacuum): from 13 s (24 atoms, 4 steps) to 47 s (36 atoms, 8 steps) on 16 vCPUs (AMD EPYC), summing to 2.8 min.", "r²SCAN single point, 10 runs: from 14 s (12 atoms, 45 k-points) to 36 s (24 atoms, 15 k-points, cell with vacuum) on 4 vCPUs (AMD EPYC), summing to 4.2 min.", "r²SCAN single point, 3 runs (36 atoms, cell with vacuum): from 13 s (15 k-points) to 20 s (21 k-points) on 16 vCPUs (AMD EPYC), summing to 51 s.", "r²SCAN single point with band energies, 3 runs (36 atoms, cell with vacuum): from 32 s to 44 s (both of those: 15 k-points, bands at 26 k-points) on 16 vCPUs (AMD EPYC), summing to 1.9 min.", "r²SCAN single point with band energies, 2 runs (12 atoms, bands at 1 k-point): 12 s (30 k-points) and 17 s (70 k-points) on 4 vCPUs (AMD EPYC).", "HSE06 single point, 4 runs: from 28 s (12 atoms, 70 k-points) to 83 s (24 atoms, 8 k-points, cell with vacuum) on 16 vCPUs, summing to 3.0 min.", "Together these used 3.6 vCPU-hours.", "These runs were for 3 cuts of its faces together."]}}